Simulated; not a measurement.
{"formula": "MnCo5Ga4", "space_group": "P4/mmm", "property": "magnetocrystalline anisotropy and orbital moments", "method": {"name": "r²SCAN with spin–orbit coupling, in the projected form, by second variation, summed by tetrahedra", "program": "dft", "known_error": "On 20 ferromagnetic metals in our tests, given their measured structures and orders, it had the measured easy direction for 16 and the anisotropy constant within a factor of two for 10, but another order can reverse its sign. r²SCAN has no unique form for spins that can tilt. On 60 random magnets with small cells, in the DFT code but with smearing, older PAW data and coarser k-meshes, the spin–orbit part in its multicollinear form, which we trust less, differed from the projected form's by a median of 21%, and had the other sign for 6. In the projected form, second variation came within 10% of self-consistent runs for 56 of the 58 of those that had both."}, "notes": ["The anisotropy is for 0 K, and includes the dipolar energy. We haven't tested the orbital moments against measurements.", "The remaining notes are on the crystal's structure and ground state.", "r²SCAN puts the magnetic metals Cr, Fe and Co too low in energy beside many of their compounds, so one that has been made can seem unstable, most of all where that element is among its competing phases.", "r²SCAN can give a metal moments that are too large, or that the real one lacks, and can choose the wrong order."], "values": {"anisotropy_constant_MJ_per_m3": -0.14, "anisotropy_energy_meV_per_magnetic_atom": -0.017, "easy_plane_at_right_angles_to": "c", "direction_is_clear_of_the_k_point_error": true, "field_that_turns_it_out_of_the_plane_T": 0.75, "spin_magnetisation_T": 0.48, "orbital_moments_μB": {"spins along c": {"Mn": 0.014, "Co1": 0.023, "Co2": 0.032, "Co3": 0.024}, "spins along a": {"Mn": 0.014, "Co1": 0.027, "Co2": 0.04, "Co3": 0.034}}}, "structure": {"cell": {"a": 2.887, "c": 14.03}, "sites": [["Mn", "1a", 0, 0, 0], ["Co", "1d", 0.5, 0.5, 0.5], ["Co", "2h", 0.5, 0.5, 0.1017], ["Co", "2h", 0.5, 0.5, 0.3012], ["Ga", "2g", 0, 0, 0.1981], ["Ga", "2g", 0, 0, 0.4]], "relaxed_in": "r²SCAN", "starting_structure": "a calculated one from the Alexandria database"}, "ground_state": {"method": "r²SCAN", "program": "dft", "energy_above_hull_meV_per_atom": 12, "magnetic_order": "ferrimagnetic"}, "notes_on_the_results": {"notes": ["In the calculated order, spins are parallel out to 2.49 Å, and opposed in all of the Co1–Co3 pairs at 2.79 Å and in all of the Co2–Co3 pairs at 2.80 Å. An element's sites are numbered as they come in the structure. The real crystal's pattern can be another.", "Spin–orbit coupling is added to the collinear state by second variation. In r²SCAN the spin moments within atomic spheres are Mn 3.30, Co1 0.65, Co2 1.22, Co3 −0.70 μB. The magnetic atoms are taken to be those of Mn, Co1, Co2 and Co3.", "The spins lie in the plane at right angles to c. Along c they cost 0.0174 meV per magnetic atom more, so K = −0.143 MJ/m³, to within about 0.014 from the k-points and how they are summed.", "In meV per magnetic atom, the energy along a less that along c is made of +0.024 from spin–orbit coupling in second variation with smearing, +0.000 from removing the smearing and −0.041 from the dipolar fields between the atoms (without a sample's shape). Half the change in each element's spin–orbit energy is Mn +0.003, Co +0.012, Ga +0.008. That splits what two elements cause together equally between them, and would add up to the first part if second order were exact.", "Orbital moments are means over a site's atoms, projected on orthogonalised (Löwdin) atomic orbitals, in second variation, and positive where parallel to the atom's spin.", "As a magnet it has no easy axis, and so no magnetic hardness.", "The dipolar part is summed over the spin density of the run without spin–orbit coupling. It leaves out each atom's field on itself, taking an atom to be all the points that lie nearest to it.", "In its projected form, r²SCAN sees the spin density only along the direction that is being tested, so a tilt of the spins away from that direction has no exchange field.", "The finest k-mesh has 4,056 points. The directions' energies are summed on it by tetrahedra, which have no smearing but converge more slowly with the k-mesh. The density, the spin and orbital moments and the elements' shares have a Gaussian smearing of 0.1 eV. The PAW data and the cutoff, of 561 eV, are the defaults of the DFT code."]}, "run_times": {"this_property": ["r²SCAN single point (10 atoms, 507 k-points, spin-polarised): 34 s on 4 vCPUs (Intel Xeon).", "NumPy and SciPy, dipolar sum over the spin density: 6 s on 4 vCPUs (Intel Xeon).", "r²SCAN single point with force-theorem magnetic anisotropy, continued from the converged state (10 atoms, 507 k-points, 4,056-point k-mesh for the non-self-consistent bands, spin-polarised): 7.2 min on 4 vCPUs (Intel Xeon).", "Together these used 32 vCPU-minutes."]}}